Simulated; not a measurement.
{"formula": "Ga3AlP4", "space_group": "I-42m", "property": "point defect", "of": {"defect": "O on P's site"}, "method": {"name": "HSE06 supercell at one k-point, with the atoms held where r²SCAN left them after a search in PBEsol, and corrected for its size", "program": "VASP 6.6.1, with our DFT code for the band gap and the permittivities, and pydefect 0.10.1 for the correction", "known_error": "Twenty donors' levels were 0.13 eV from measured ones on average, but the eight deeper than 0.1 eV were 0.3 off and the worst 1.2."}, "notes": ["Charges from +1 to −1 were calculated, in a supercell of 48 atoms whose images lie 10.2 Å apart. There, at one mean-value k-point, away from Γ, VASP relaxed twelve defect structures with PBEsol, and then, with r²SCAN, the best at each charge that the defect held. A relaxation stops, often at its first step in the second functional, once it is predicted to gain under 4 meV more in the first or 8 meV in the second, and that gain is counted. One that runs out of steps may have up to 50 meV left. The size correction (after Kumagai and Oba) uses a static permittivity of 10.9.", "Only the nearest neighbours are listed, so longer bonds may be left out.", "The remaining notes are on the crystal's structure and ground state.", "The gap in r²SCAN is typically 20 to 30% too narrow, by our tests."], "caution": "Some of these results are doubtful; see the notes after them.", "structure": {"cell": {"a": 5.459, "c": 10.918}, "sites": [["Ga", "2a", 0, 0, 0], ["Ga", "4d", 0, 0.5, 0.25], ["Al", "2b", 0, 0, 0.5], ["P", "8i", 0.2503, 0.2503, 0.375]], "relaxed_in": "r²SCAN", "starting_structure": "a calculated one from the Alexandria database"}, "values": {"host_band_gap_eV": 2.29, "stable_charges": [1, 0, -1], "transition_levels": [{"charges": "+1/0", "above_valence_band_eV": 1.49, "below_conduction_band_eV": 0.8}, {"charges": "0/-1", "above_valence_band_eV": 1.6, "below_conduction_band_eV": 0.69}]}, "ground_state": {"method": "r²SCAN", "program": "our DFT code", "energy_above_hull_meV_per_atom": 3, "magnetic_order": "none"}, "notes_on_the_results": {"notes": ["VASP then ran HSE06 on three of the defect's structures and on the perfect cell, with the atoms held. Those are the states that were stable in r²SCAN or might become so, and the hybrid hasn't tested any other charge. The valence-band top is the perfect cell's highest level, moved by r²SCAN's step from its k-point to the true top, and the gap of 2.3 eV is HSE06's by our DFT code.", "As the Fermi level rises through the gap, the defect's charge goes from +1 to 0, then −1. (+1/0) lies 1.49 eV above the valence-band top and 0.80 eV below the conduction-band bottom. (0/−1) lies 1.60 eV above the valence-band top and 0.69 eV below the conduction-band bottom.", "Counting from the valence-band top, the study from r²SCAN's energies, in the same gap, has (+1/0) at 1.38 eV; (0/−1) at 1.58 eV.", "At a charge of +1, it has 1 Al at 1.86 Å and 2 Ga at 2.08 Å, where P had 3 Ga at 2.36 Å and 1 Al at 2.37 Å (of which 1 Ga is now 3.15 Å away), and lies 0.4 Å off the site. At a charge of 0, with one unpaired electron and 46% of the atoms' spin on one Ga, it has 1 Al at 1.85 Å and 2 Ga at 2.05 to 2.09 Å, where P had 3 Ga at 2.36 Å and 1 Al at 2.37 Å (of which 1 Ga is now 2.94 Å away), and lies 0.6 Å off the site. At a charge of −1, it has 1 Al at 1.78 Å and 2 Ga at 1.93 to 2.26 Å, where P had 3 Ga at 2.36 Å and 1 Al at 2.37 Å (of which 1 Ga is now 2.92 Å away), and lies 0.8 Å off the site.", "The charge 0 is stable by only 0.06 eV, which is within this method's error, so it may not be stable at all."]}, "run_times": {"this_property": ["Our DFT code, r²SCAN single point (8 atoms, 75 k-points): 3 s on 4 vCPUs (AMD EPYC 9R45).", "Our DFT code, HSE06 single point with band energies (8 atoms, 75 k-points, bands at 3 k-points): 34 s on 16 vCPUs (AMD EPYC).", "Our DFT code, r²SCAN single point with band energies (8 atoms, 147 k-points, bands at 4 k-points): 13 s on 4 vCPUs (Intel Xeon Platinum 8259CL).", "Our DFT code, r²SCAN DFPT Γ-point phonons, permittivity and Born charges with their ground state (8 atoms, 5×5×5 k-mesh, further k-points of its own for the field's response): 97 s on 4 vCPUs (Intel Xeon Platinum 8259CL).", "pydefect, finite-size charge corrections, 12 runs: 2 s each on 4 vCPUs (AMD EPYC), summing to 24 s.", "Its runs, timed or not, include those on the perfect crystal, and the semilocal search for the defect's structures."]}}